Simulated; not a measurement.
{"formula": "Nb5Ni4As4", "space_group": "I4/m", "property": "plasma frequency and Fermi velocity", "method": {"name": "r²SCAN", "program": "The DFT code and BoltzTraP2 26.3.1", "known_error": "In our tests on 28 metals, its plasma frequencies missed the measured ones by 13% in the median and were mostly too high, most of all in the magnets Fe and FeSn, at 1.7 and 2.6 times the measured."}, "notes": ["BoltzTraP2 interpolated the bands from 404 irreducible k-points. The sums over the Fermi surface are at 300 K, without spin–orbit coupling. The plasma frequency is Drude's, unscreened. All electrons are taken to have one mean free path λ, which isn't calculated. Correlations that make electrons heavier are left out."], "values": {"plasma_frequency_eV": 2.23, "rms_fermi_velocity_1e5_m_per_s": 2.39, "resistivity_times_mean_free_path_1e-16_ohm_m2": 24.7, "lowest_plasma_frequency_eV": 2.16, "highest_plasma_frequency_eV": 2.35, "resistivity_times_mean_free_path_along_best_axis_1e-16_ohm_m2": 22.8, "resistivity_times_mean_free_path_along_worst_axis_1e-16_ohm_m2": 25.8}, "structure": {"cell": {"a": 10.164, "c": 3.644}, "sites": [["Nb", "2a", 0, 0, 0], ["Nb", "8h", 0.3057, 0.3708, 0], ["Ni", "8h", 0.1068, 0.5818, 0], ["As", "8h", 0.0575, 0.2593, 0]], "relaxed_in": "r²SCAN", "starting_structure": "a calculated one from the Open Quantum Materials Database"}, "ground_state": {"method": "r²SCAN", "program": "dft", "energy_above_hull_meV_per_atom": 0, "magnetic_order": "none"}, "notes_on_the_results": {"notes": ["The plasma frequency is 2.16 eV in the ab plane and 2.35 along c, with a root mean square of 2.23. On their own k-mesh, these sums have 0.48 states per eV and atom at the Fermi level.", "The resistivity times λ is 25.8 × 10⁻¹⁶ Ω m² in the ab plane and 22.8 along c, with a harmonic mean of 24.7."]}, "run_times": {"this_property": ["r²SCAN single point with band energies, 5 runs (13 atoms, 324 k-points): from 12 s (bands at 56 k-points) to 30 s (bands at 404 k-points) on 16 vCPUs (AMD EPYC), summing to 1.8 min.", "BoltzTraP2, band interpolation and Boltzmann transport, 3 runs (13 atoms): from 2 s (9 bands, 56 irreducible k-points) to 4 s (10 bands, 404 irreducible k-points) on 4 vCPUs (AMD EPYC), summing to 9 s.", "Together these used 30 vCPU-minutes."]}}